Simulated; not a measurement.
{"material": "amorphous Ta₈₂Al₁₈ oxide", "family": "amorphous high-κ oxides", "design": {"base": "Ta", "second": "Al", "second_percent": 18, "third": null, "third_percent": 0, "fourth": null, "fourth_percent": 0, "nitrogen": 0}, "nominal_atomic_percent": {"Al": 5.42, "O": 69.88, "Ta": 24.7}, "method": "The learned potential PET-MAD-S 1.6 cooled 6 melts of about 100 atoms (starting temperature 4300 to 4400 K) at 94 to 97 K/ps, with its pressure corrected to DFT's, to 45% of their starting temperature, and then to 300 K in a few ps. r²SCAN+rVV10 then relaxed each glass's atoms and volume at 0 K. Springs kept the hot anions from pairing. So fast a quench leaves more disorder than a real glass has, and the composition may really crystallise or unmix. VASP then calculated the cells in r²SCAN+rVV10 at one k-point, without spin. A cell counts as relaxed if no force is over 0.15 eV/Å. A learned potential proposes how the ions follow a strain or a field, and directions in which it slides are pinned. That can leave one cell's modulus a fifth too high. The moduli are Voigt's averages, an upper bound. Neighbours are counted within 1.32 times the cation's usual distance to its three nearest anions, and their means are over the cations. The mean bond length averages each kind of bond's median. The formation energy is from the elements' crystals and molecules, whose runs had their own cutoff and k-meshes, with no correction. The electrons' responses are plain r²SCAN's. The spectrum is of independent electrons on a finer mesh, with the empty bands raised by HSE06's shift. Tauc's line is fitted where α is 30,000 to 200,000 per cm, and no gap is given where it ends well below the cells' lowest transitions. The index is at 633 nm, from ε∞ in a finite field, with that spectrum's dispersion.", "check_against_measurements": {"summary": "Against measurements on dense films and bulk glasses of oxides and oxynitrides, this method's mean error, and its root-mean-square error in a change, were: density 1% low and 5% (45 cases); Young's modulus 18% low and 21% (29 cases); index 1% high and 3% (34 cases); dielectric constant κ 3% low and 37% (76 cases); Tauc gap 13% low and 23% (31 cases, and 1 with no value). Over amorphous materials of all sorts, they were 1% high and 2% for 50 bond lengths, and 1% high and 13% for 53 coordination numbers. No formation energy or thermal conductivity was compared.", "properties": {"density": {"bar": "met", "least_change_taken_as_resolved": "12%"}, "Young's modulus": {"bar": "missed, with an error in a change of 21% (23% among films), against a bar of 11% and 64% for predicting no change", "least_change_taken_as_resolved": "26%"}, "refractive index": {"bar": "missed, with an error in a change of 4.1% among films, against a bar of 3.5% and 19% for predicting no change", "least_change_taken_as_resolved": "7%"}, "dielectric constant κ": {"bar": "missed, with an error in a change of 37% (45% among films), against a bar of 15% and 90% for predicting no change", "least_change_taken_as_resolved": "57%"}, "Tauc gap": {"bar": "missed, with an error in a change of 23%, against a bar of 9% and 39% for predicting no change", "least_change_taken_as_resolved": "26%"}, "mean bond length": {"bar": "missed, with an error in a change of 2.7% among films, against a bar of 2% and 22% for predicting no change", "least_change_taken_as_resolved": "4%"}, "mean coordination number": {"bar": "missed, with an error in a change of 13% (15% among films), against a bar of 10% and 69% for predicting no change", "least_change_taken_as_resolved": "17%"}}}, "density_g_per_cm3": {"mean": 7.015, "standard_error": 0.076, "cells": 6}, "youngs_modulus_gpa": {"mean": 92.22, "standard_error": 2.266, "cells": 6}, "refractive_index": {"mean": 2.043, "standard_error": 0.02, "cells": 4}, "static_dielectric_constant": {"mean": 16.391, "standard_error": 1.181, "cells": 4}, "tauc_gap_ev": {"mean": 4.668, "standard_error": 0.051, "cells": 4}, "mean_coordination": {"mean": 5.422, "standard_error": 0.024, "cells": 6}, "mean_bond_length_angstrom": {"mean": 1.934, "standard_error": 0.003, "cells": 6}, "formation_energy_ev_per_atom": {"mean": -3.042, "standard_error": 0.003, "cells": 6}, "reuss_lower_bound_on_youngs_modulus_gpa": 74.069, "neighbours": {"Al": {"O": {"number": 4.375, "median_distance_angstrom": 1.784}}, "O": {"Al": {"number": 0.335, "median_distance_angstrom": 1.784}, "Ta": {"number": 2.0, "median_distance_angstrom": 1.959}}, "Ta": {"O": {"number": 5.649, "median_distance_angstrom": 1.959}}}, "spectrum": {"note": "Near and below the gap it includes the defect states that so fast a quench leaves.", "photon_energy_ev": [3.7, 4.2, 4.7, 5.2, 5.7, 6.2, 6.7, 7.2, 7.7], "epsilon_2": [0.0, 0.0, 0.045, 0.622, 2.195, 4.025, 5.036, 5.126, 4.729]}, "notes_on_the_results": {"remarks": ["HSE06's highest filled and lowest empty levels at Γ, which may be a defect's, lie 4.91, 4.68, 4.60, 4.46 eV apart in the cells. It puts the six levels on each side of the gap 1.07 eV further apart, on average, than r²SCAN does.", "Tauc's line is fitted to the cells' mean r²SCAN spectrum of independent electrons, raised by that much, where α is 30,000 to 200,000 cm⁻¹. α first reaches 10,000 cm⁻¹ at 4.85 eV and 100,000 cm⁻¹ at 5.35 eV.", "The cells' own indices are 2.015, 2.002, 2.075, 2.078, and those cells' mean density is 7.074 g/cm³."]}, "run_times": ["melt and quench on the learned potential PET-MAD-S 1.6 (with VASP's single points, to correct its pressure), 5 runs (99 to 100 atoms): 6,946 to 9,806 s each on 4 vCPUs (AMD EPYC).", "r²SCAN+rVV10 relaxation in VASP, 6 runs (99 to 100 atoms): 428 to 1,641 s each on 16 vCPUs (AMD EPYC, Intel Xeon).", "r²SCAN response to a field in VASP, 4 runs (99 to 100 atoms): 1,171 to 2,159 s each on 16 vCPUs (AMD EPYC, Intel Xeon).", "r²SCAN+rVV10 force constants in VASP, 4 runs (99 to 100 atoms): 468 to 894 s each on 16 vCPUs (AMD EPYC, Intel Xeon).", "r²SCAN+rVV10 elastic constants in VASP, 6 runs (99 to 100 atoms): 626 to 1,293 s each on 16 vCPUs (AMD EPYC, Intel Xeon).", "HSE06 levels in VASP, 4 runs (99 to 100 atoms): 209 to 467 s each on 16 vCPUs (AMD EPYC).", "r²SCAN optical spectrum in VASP, 4 runs (99 to 100 atoms): 417 to 936 s each on 16 vCPUs (AMD EPYC, Intel Xeon).", "melt and quench on the learned potential PET-MAD-S 1.6 (99 atoms): 3,576 s on 4 vCPUs (Intel Xeon)."]}